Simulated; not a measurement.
{"formula": "Sc4AuAsTe2", "space_group": "P2/m", "property": "optical response and colour of a metal", "method": {"name": "r²SCAN", "program": "dft", "known_error": "In our tests on 21 metals, its reflectance near 633 nm missed the measured one by 4 percentage points in the median, but by 19 to 28 in copper, TiN and AuAl₂, and in an earlier test by 38 in VN."}, "notes": ["The spectrum is that of independent particles, without local fields or spin–orbit coupling. The free electrons' damping isn't calculated, but taken as 0.1 eV. The transitions between bands are smeared by 0.1 eV, and their lifetimes, which would smooth peaks and dips, are left out.", "A reflectance is a flat surface's at normal incidence, and the colour is that of its mirror reflection in daylight. They and ε are means over polarisations. The film is free-standing and has that mean ε, and the sunlight is AM1.5G. The sphere is far smaller than the wavelength, and a value for a range is a mean over photon energy. The dip is the lowest clear local minimum from 390 to 750 nm, and its place is only rough.", "The lowest plasmon is taken as the first energy at which ε₁ rises through zero with an ε₂ under 2, or under 5 if that zero is sharp. The strongest peak of energy loss can lie far higher. Over 8 eV ε₁ often grazes zero, so the plasmon can be many eV wide, and another zero could have counted. Its energy hasn't been tested against measurement."], "values": {"unscreened_plasma_energy_of_free_electrons_eV": 2.65, "least_unscreened_plasma_energy_over_polarisations_eV": 2.38, "polarisation_of_plasmon_and_onset": "in the direction in which the crystal conducts best", "lowest_plasmon_eV": 15.6, "interband_onset_eV": null, "reflectance_percent": {"450 nm": 37, "550 nm": 34, "633 nm": 33, "650 nm": 32}, "permittivity_at_633_nm": {"ε1": 6.4, "ε2": 8.1}, "dip_in_reflectance": {"wavelength_nm": 750, "reflectance_percent": 31}, "interband_ε2": {"0.5 eV": 40, "0.75 eV": 25, "1 eV": 15, "1.25 eV": 10, "1.5 eV": 7.6, "2 eV": 8.1, "3 eV": 9.3, "5 eV": 8.6}, "colour_CIELAB": {"L*": 65, "a*": -1, "b*": -3, "C*": 3}, "sunlight_absorbed_by_an_opaque_piece_percent": 58, "daylight_through_a_10_nm_film_percent": 42, "width_of_hyperbolic_range_eV": 0.0, "absorption_of_a_small_sphere_in_water_um2_per_um3": {"400 to 700 nm": 13, "700 to 1350 nm": 11}, "mean_interband_ε2_from_800_to_2500_nm": 18}, "structure": {"cell": {"a": 6.991, "b": 3.971, "c": 7.121, "beta": 108.69}, "sites": [["Sc", "2m", 0.2177, 0, 0.7351], ["Sc", "2n", 0.2199, 0.5, 0.2454], ["Au", "1a", 0, 0, 0], ["As", "1f", 0, 0.5, 0.5], ["Te", "1e", 0.5, 0.5, 0], ["Te", "1g", 0.5, 0, 0.5]], "relaxed_in": "r²SCAN", "starting_structure": "a calculated one from the Alexandria database"}, "ground_state": {"method": "r²SCAN", "program": "dft", "energy_above_hull_meV_per_atom": 96, "magnetic_order": "none"}, "notes_on_the_results": {"notes": ["The free electrons' plasma energy is 2.65 eV (2.9 nearly perpendicular to the bc plane, 2.7 along b and 2.4 at 5° from c). The plasmon is given for light polarised in the direction in which the crystal conducts best. That polarisation's ε₁ first rises through zero at 1.28 eV, but with an ε₂ of 8.6 that is too damped to count as a plasmon. The lowest zero that is sharp, or has little loss, is the plasmon at 15.60 eV.", "Up to 8 eV, the mean ε₂ of the transitions between bands has a local peak of 12 at 3.3 eV. For light polarised in the direction in which the crystal conducts best, the ε₂ of the transitions between bands is already over 1 at 0.3 eV, the lowest energy that is looked at, so no onset is given. A clear window, in which it stays under 1 just above the plasmon, is looked for only where the plasmon lies under 5 eV.", "At 633 nm, depending on the polarisation, the reflectance runs from 31 to 33%, a contrast of 2 points.", "Between 0.5 and 5 eV, a small sphere of it in water absorbs with its most prominent peak at 1.44 eV, where its cross-section for each volume is 14 μm² per μm³ and ε is −1.2 + 8.1i for the polarisation that absorbs most. By 5 eV that cross-section has risen further, to 53. The sphere's plasmon needs ε₁ near −3.5 and a small ε₂.", "From 4.66 eV to 5.41 eV, ε₁ is negative for one polarisation and positive for another, and that is the widest of several such stretches. But to count as hyperbolic it has to be larger in size than ε₂ in both, and no such range is 0.05 eV wide. Within that stretch it comes nearest at 5.16 eV, where ε is −0.59 + 8.1i along b and 0.57 + 8.0i nearly perpendicular to the bc plane."]}, "run_times": {"this_property": ["r²SCAN single point with independent-particle optics (8 atoms, 336 k-points, 168-point k-mesh for the optics, 129 bands, k·p interpolation between the k-points): 3.0 min on 4 vCPUs (Intel Xeon)."]}}